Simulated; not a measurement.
{"formula": "Sr5Sn2P6", "space_group": "Pbam", "property": "spin–orbit splittings at the band edges", "method": {"name": "r²SCAN with spin–orbit coupling", "program": "dft", "known_error": "In our tests on 11 semiconductors with no atom heavier than tellurium, r²SCAN's split-off energies were typically 5% under the measured ones (in Carrier and Wei, arXiv:cond-mat/0403409), while its gaps are usually too narrow, and its spin splittings have had only one test against measurement (Sakano et al., arXiv:1205.3005)."}, "notes": ["The bands, and so the gap, were made self-consistent with spin–orbit coupling, with no atom moved.", "The crystal has an inversion, which with time reversal keeps every level twofold, so no band's spins are split.", "Coordinates of k are in the reciprocal axes of the conventional cell."], "caution": "The crystal's structure or ground state is in some doubt; see the notes after the results.", "values": {"r²SCAN_gap_without_the_coupling_eV": 0.67, "r²SCAN_gap_with_the_coupling_eV": 0.67, "valence_top_at": "near k = (0, 0.46, 0)", "conduction_bottom_at": "Γ", "valence_spin_splitting_meV": 0, "valence_spin_splitting_coefficient_α_eV_Å": 0, "conduction_spin_splitting_meV": 0, "conduction_spin_splitting_coefficient_α_eV_Å": 0}, "structure": {"cell": {"a": 12.171, "b": 13.851, "c": 4.128}, "sites": [["Sr", "2a", 0, 0, 0], ["Sr", "4g", 0.119, 0.2399, 0], ["Sr", "4g", 0.1266, 0.5698, 0], ["Sn", "4h", 0.2158, 0.8963, 0.5], ["P", "4g", 0.1349, 0.8069, 0], ["P", "4h", 0.0789, 0.3953, 0.5], ["P", "4h", 0.1711, 0.0748, 0.5]], "relaxed_in": "r²SCAN+rVV10", "starting_structure": "a calculated one from the Materials Project"}, "ground_state": {"method": "r²SCAN+rVV10", "program": "dft", "energy_above_hull_meV_per_atom": 0, "magnetic_order": "none"}, "notes_on_the_results": {"notes": ["Without the coupling, neither edge is a threefold level that lies clear of the other bands, so no split-off energy is given.", "The remaining notes are on the crystal's structure and ground state.", "At its size, the gap in r²SCAN+rVV10 is typically 20 to 40% too narrow, by our tests, and can be under half the real one."]}, "run_times": {"this_property": ["r²SCAN single point (26 atoms, 12 k-points): 13 s on 4 vCPUs (AMD EPYC).", "r²SCAN single point (26 atoms, 81 k-points): 13 s on 16 vCPUs (AMD EPYC).", "r²SCAN single point with band energies, 3 runs (26 atoms, 40 k-points): from 12 s (bands at 15 k-points) to 29 s (bands at 71 k-points) on 16 vCPUs (AMD EPYC), summing to 55 s.", "r²SCAN+SOC single point with band energies (26 atoms, 24 k-points, with a search for the band edges over many further k-points): 41 s on 16 vCPUs (AMD EPYC).", "Together these used 30 vCPU-minutes."]}}